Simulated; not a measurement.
{"series": "Ge on Mg's site in different crystals", "what_changes": "the host, in order of its band gap", "about": "These values are gathered from the members' own records, and the series may have further members that aren't given here. A pair of members is compared in the methods that have both. The methods disagree on it if two put it in opposite orders, each by more than any stated margin, and it's otherwise too close to tell if one is within that margin. Signs are counted likewise. A percentage is null where the mean size is within the margin. Agreement between methods doesn't show that they're right.", "quantities": [{"quantity": "the donor level, at which it stops being positive, in eV below the conduction-band bottom", "methods_and_checks": ["Each member is one guest atom in a supercell at one k-point, corrected for the cell's size, and usually by a larger cell in r²SCAN, which in narrow gaps has four. With VASP its structures were searched for in PBEsol and relaxed in r²SCAN, with rVV10 where that is named. The hybrids HSE06 and DD-RSH-CAM, in our DFT code, start mainly from those and from each other's, and r²SCAN's levels are set against HSE06's band edges, so the three aren't independent. Spin–orbit coupling is left out. Where an element has several sites, members may be on different ones. A value that isn't settled is left out, and the members' own records have further doubts. On 104 measured levels r²SCAN was 14% of the gap off on average, which passed our mark. It missed on 3d metals on a site and in Ge. On 105 measured levels HSE06 was 13% of the gap off on average, which passed our mark. It missed on 3d metals on a site, on interstitials and in Ge. On 98 measured levels DD-RSH-CAM was 16% of the gap off on average, which passed our mark. It missed on 3d metals on a site, on interstitials, in Ge, on single acceptors, on interstitial hydrogen and on 3d metals. The tests of the method as it's run here weren't blind: the calculation, and our rules for which values count, were refined after results on those cases had been seen, though nothing was fitted to them. In earlier blind tests against measurement, all three passed our mark on hydrogen and missed it on single donors, and r²SCAN passed it on 3d metals and missed it on single acceptors. A level in the gap is never negative, so the tally of signs says nothing here."], "members": [{"member": "MgZn7Se8 (F-43m)", "r²SCAN": 1.01, "HSE06": 0.98, "DD-RSH-CAM": 1.28}, {"member": "MgZn3Se4 (P-43m)", "r²SCAN": 1.14, "HSE06": 1.12, "DD-RSH-CAM": 1.41}, {"member": "Mg3CdTe4 (P-43m)", "r²SCAN+rVV10": 1.62, "HSE06": 1.66, "DD-RSH-CAM": 1.91}, {"member": "MgZnSe2 (P-4m2)", "r²SCAN+rVV10": 1.37, "HSE06": 1.33, "DD-RSH-CAM": 1.64}, {"member": "MgO (Fm-3m)", "note": "It is (+2/0) in each method.", "r²SCAN": 2.52, "HSE06": 2.48, "DD-RSH-CAM": 2.81}, {"member": "MgAl2O4 (Fd-3m)", "note": "It is (+2/0) in each method.", "r²SCAN": 2.66, "HSE06": 2.58, "DD-RSH-CAM": 3.0}, {"member": "MgF2 (P4_2/mnm)", "note": "It is (+2/0) in each method.", "r²SCAN": 5.15, "HSE06": 4.95, "DD-RSH-CAM": 5.96}], "agreement": {"margin": 0.05, "all methods": {"on_each_member's_sign": {"agree": 7, "disagree": 0}, "on_each_pair's_order": {"agree": 21, "disagree": 0}}, "DD-RSH-CAM against HSE06": {"on_each_member's_sign": {"agree": 7, "disagree": 0}, "on_each_pair's_order": {"agree": 21, "disagree": 0}, "mean_difference": 0.416, "mean_absolute_difference_as_percent_of_the_mean_size": 19.3, "mean_absolute_difference_in_changes_between_members_as_percent_of_their_mean_size": 16.1}, "r²SCAN against HSE06": {"on_each_member's_sign": {"agree": 5, "disagree": 0}, "on_each_pair's_order": {"agree": 10, "disagree": 0}, "mean_difference": 0.074, "mean_absolute_difference_as_percent_of_the_mean_size": 3.1, "mean_absolute_difference_in_changes_between_members_as_percent_of_their_mean_size": 4.4}, "r²SCAN+rVV10 against HSE06": {"on_each_member's_sign": {"agree": 2, "disagree": 0}, "on_each_pair's_order": {"agree": 1, "disagree": 0}, "mean_difference": 0.0, "mean_absolute_difference_as_percent_of_the_mean_size": 2.7, "mean_absolute_difference_in_changes_between_members_as_percent_of_their_mean_size": 24.2}}}, {"quantity": "the acceptor level, at which it turns negative, in eV above the valence-band top", "methods_and_checks": ["Each member is one guest atom in a supercell at one k-point, corrected for the cell's size, and usually by a larger cell in r²SCAN, which in narrow gaps has four. With VASP its structures were searched for in PBEsol and relaxed in r²SCAN, with rVV10 where that is named. The hybrids HSE06 and DD-RSH-CAM, in our DFT code, start mainly from those and from each other's, and r²SCAN's levels are set against HSE06's band edges, so the three aren't independent. Spin–orbit coupling is left out. Where an element has several sites, members may be on different ones. A value that isn't settled is left out, and the members' own records have further doubts. On 104 measured levels r²SCAN was 14% of the gap off on average, which passed our mark. It missed on 3d metals on a site and in Ge. On 105 measured levels HSE06 was 13% of the gap off on average, which passed our mark. It missed on 3d metals on a site, on interstitials and in Ge. On 98 measured levels DD-RSH-CAM was 16% of the gap off on average, which passed our mark. It missed on 3d metals on a site, on interstitials, in Ge, on single acceptors, on interstitial hydrogen and on 3d metals. The tests of the method as it's run here weren't blind: the calculation, and our rules for which values count, were refined after results on those cases had been seen, though nothing was fitted to them. In earlier blind tests against measurement, all three passed our mark on hydrogen and missed it on single donors, and r²SCAN passed it on 3d metals and missed it on single acceptors. A level in the gap is never negative, so the tally of signs says nothing here."], "members": [{"member": "MgZn7Se8 (F-43m)", "note": "None is counted, though there may be one, in each method."}, {"member": "MgZn3Se4 (P-43m)", "note": "None was found in each method."}, {"member": "Mg3CdTe4 (P-43m)", "note": "None is counted, though there may be one, in r²SCAN+rVV10 and HSE06.", "DD-RSH-CAM": 3.24}, {"member": "MgZnSe2 (P-4m2)", "note": "None is counted, though there may be one, in each method."}, {"member": "MgO (Fm-3m)", "note": "None is counted, though there may be one, in each method."}, {"member": "MgAl2O4 (Fd-3m)", "note": "None is counted, though there may be one, in each method."}, {"member": "MgF2 (P4_2/mnm)", "r²SCAN": 8.86, "HSE06": 8.92, "DD-RSH-CAM": 11.9}]}, {"quantity": "formation energy from the elements at 0 K, with the Fermi level in mid-gap, in eV", "methods_and_checks": ["The guest comes from its element at 0 K, and any atom that it replaces returns to its own, so no compound limits their chemical potentials. The Fermi level is in the middle of HSE06's gap, and each method has its own lowest charge there. The elements have r²SCAN's structures and magnetic orders in each method, but for weak moments and moves worth under 0.05 eV, and any change that r²SCAN found in a larger supercell is added in each. Unless it's noted otherwise, the r²SCAN and rev-vdW-DF2 values are VASP's, shifted by our DFT code's difference from it on single points in r²SCAN. The HSE06 value comes from the same code and supercells as its levels, with no dispersion forces. The rev-vdW-DF2 value comes from single points in VASP on r²SCAN's structures and spins, at each charge within 0.5 eV of the lowest in r²SCAN. HSE06's and rev-vdW-DF2's formation energies haven't been checked against measurements."], "members": [{"member": "MgZn7Se8 (F-43m)", "r²SCAN": 3.44, "HSE06": 3.34, "rev-vdW-DF2": 2.95}, {"member": "MgZn3Se4 (P-43m)", "r²SCAN": 3.41, "HSE06": 3.31, "rev-vdW-DF2": 2.91}, {"member": "Mg3CdTe4 (P-43m)", "r²SCAN+rVV10": 2.88, "HSE06": 2.79, "rev-vdW-DF2": 2.37}, {"member": "MgZnSe2 (P-4m2)", "r²SCAN+rVV10": 3.43, "HSE06": 3.33, "rev-vdW-DF2": 2.94}, {"member": "MgZnO2 (Pmc2_1)", "note": "The shift of VASP's values is 0.30 eV downwards.", "r²SCAN": 1.69, "HSE06": 1.45, "rev-vdW-DF2": 1.75}, {"member": "MgO (Fm-3m)", "r²SCAN": 4.43, "HSE06": 4.31, "rev-vdW-DF2": 4.43}, {"member": "MgAl2O4 (Fd-3m)", "note": "The shift of VASP's values is 0.26 eV downwards.", "r²SCAN": 4.12, "HSE06": 4.06, "rev-vdW-DF2": 4.12}, {"member": "MgF2 (P4_2/mnm)", "r²SCAN": 6.24, "HSE06": 6.03, "rev-vdW-DF2": 5.61}], "agreement": {"margin": 0.1, "all methods": {"on_each_member's_sign": {"agree": 8, "disagree": 0}, "on_each_pair's_order": {"agree": 25, "disagree": 0, "too_close_to_tell": 3}}, "rev-vdW-DF2 against HSE06": {"on_each_member's_sign": {"agree": 8, "disagree": 0}, "on_each_pair's_order": {"agree": 25, "disagree": 0, "too_close_to_tell": 3}, "mean_difference": -0.192, "mean_absolute_difference_as_percent_of_the_mean_size": 8.7, "mean_absolute_difference_in_changes_between_members_as_percent_of_their_mean_size": 21.8}, "r²SCAN against HSE06": {"on_each_member's_sign": {"agree": 6, "disagree": 0}, "on_each_pair's_order": {"agree": 14, "disagree": 0, "too_close_to_tell": 1}, "mean_difference": 0.138, "mean_absolute_difference_as_percent_of_the_mean_size": 3.7, "mean_absolute_difference_in_changes_between_members_as_percent_of_their_mean_size": 4.7}, "r²SCAN+rVV10 against HSE06": {"on_each_member's_sign": {"agree": 2, "disagree": 0}, "on_each_pair's_order": {"agree": 1, "disagree": 0}, "mean_difference": 0.095, "mean_absolute_difference_as_percent_of_the_mean_size": 3.1, "mean_absolute_difference_in_changes_between_members_as_percent_of_their_mean_size": 1.9}}}]}